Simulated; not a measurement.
{"formula": "La2PtZn2", "space_group": "C2/m", "property": "electric field gradients and quadrupole couplings", "method": {"name": "r²SCAN", "program": "dft", "known_error": "These runs use's own PAW data, which differ from the ground state's."}, "notes": ["The gradients are for atoms at rest. Vzz is the tensor's principal value of largest size. A coupling is the size of eQVzz/h, for the isotope's tabulated quadrupole moment Q (Stone, IAEA, INDC(NDS)-0833, 2021). A site's number counts its element's sites in the structure's order.", "Spin–orbit coupling is left out, which can move the gradients at and beside Pt. In our tests it moved some heavy elements' by next to nothing, and Bi's in Bi₂Se₃ by over half.", "We haven't compared a gradient at Pt with measurement, so the known error doesn't cover it."], "caution": "Some of these results are doubtful; see the notes after them.", "values": {"sites": {"La1": {"Vzz_1e21_V_per_m2": -3.38, "asymmetry": 0.09, "isotope": "139La", "quadrupole_coupling_size_MHz": 16.8, "highest_NQR_line_MHz": 3.6}, "La2": {"Vzz_1e21_V_per_m2": 7.06, "asymmetry": 0.4, "isotope": "139La", "quadrupole_coupling_size_MHz": 35.2, "highest_NQR_line_MHz": 7.41}, "Pt": {"Vzz_1e21_V_per_m2": 32.1, "asymmetry": 0.73, "Vzz_axis": "at 88° to its shortest bond (to Zn)"}, "Zn1": {"Vzz_1e21_V_per_m2": 8.45, "asymmetry": 0.15, "isotope": "67Zn", "quadrupole_coupling_size_MHz": 24.9, "highest_NQR_line_MHz": 7.44}, "Zn2": {"Vzz_1e21_V_per_m2": -5.69, "asymmetry": 0.26, "isotope": "67Zn", "quadrupole_coupling_size_MHz": 16.8, "highest_NQR_line_MHz": 4.98}}}, "structure": {"cell": {"a": 11.169, "b": 4.267, "c": 11.676, "beta": 117.46}, "sites": [["La", "4i", 0.0654, 0, 0.3599], ["La", "4i", 0.2054, 0, 0.1168], ["Pt", "4i", 0.2621, 0, 0.6855], ["Zn", "4i", 0.3783, 0, 0.4179], ["Zn", "4i", 0.4914, 0, 0.1137]], "relaxed_in": "r²SCAN", "starting_structure": "a calculated one from the Alexandria database"}, "ground_state": {"method": "r²SCAN", "program": "dft", "energy_above_hull_meV_per_atom": 54, "magnetic_order": "none"}, "notes_on_the_results": {"notes": ["By Löwdin's projections in the DFT code, Pt's d orbitals hold 9.09 electrons, and dxy + dx²−y² − (dxz + dyz)/2 − dz² is −0.01, with z along the axis of Vzz. These counts move charge from anions to cations, so they compare only between sites with like neighbours, and to about 0.03 electron. A positive imbalance makes Vzz more positive, but uneven p orbitals, which aren't counted, often outweigh it.", "The gradient at Pt is what is left of large parts that cancel.", "At La1, La2, Zn1 and Zn2, a coarser mesh of k-points may change the gradient by up to a quarter, or by 0.04 × 10²¹ V/m² where it is small."]}, "run_times": {"this_property": ["r²SCAN single point with electric field gradients (10 atoms, 1,800 k-points): 95 s on 16 vCPUs (Intel Xeon).", "r²SCAN single point with electric field gradients on a coarser k-mesh as a check (10 atoms, 960 k-points): 3.5 min on 4 vCPUs (Intel Xeon).", "r²SCAN single point (10 atoms, 450 k-points): 26 s on 16 vCPUs (AMD EPYC).", "Together these used 46 vCPU-minutes."]}}